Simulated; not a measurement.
{"material": "AlN with In on 25% of the cation sites, with the dopants in quasi-random arrangement 2, stress-free", "series": ["AlN with 12 In on cation sites, in a cell of 48 formula units, stress-free: the dopants' arrangement changes", "AlN with 12 X on cation sites, in a cell of 48 formula units, with the dopants in quasi-random arrangement 2, stress-free: the element X changes", "AlN with n In on cation sites, in a cell of 48 formula units, with the dopants in quasi-random arrangement 2, stress-free: the number n changes"], "method": "Plane-wave PAW DFT in our DFT code, with static nuclei, in a neutral periodic cell of 48 formula units, Al36In12N48. Structures were searched with the learned potential PET-MAD, which also proposed the steps, and relaxed on r²SCAN+rVV10's forces at the k-point (¼, ¼, ¼). Values in r²SCAN, PBEsol and LDA are each relaxed again in that functional, on its own lattice, and HSE06's are single points on the r²SCAN+rVV10 structures. Energies, gaps and charges are taken on four k-points that include Γ, after a search for lower electronic states, which also tries spin in the main method, and in the others if the gap is narrow. A gap is between the last filled and the first empty level there, a defect's included. The smooth cutoff is centred at 570 eV, or 510 eV in HSE06. The cell's size and c/a are free, and it keeps its hexagonal shape. The cations are in one fixed quasi-random arrangement. Coordinations are Hoppe's effective ones, with their weighted bond lengths. The dopants' and vacancies' sites aren't searched again in the reversed state, so it can differ in energy. Uniform reversal is a climbing elastic band on which the columns of atoms along c are held in step. The atoms are otherwise free. A barrier is its top over the starting state. That top wasn't tested for a second unstable direction, so a lower way may lie beside it. The polarisation is half the charge that a reversal moves along c, by Berry phases. Those phases, and the images' and the reversed state's energies, are at (¼, ¼, ¼). The steepest slope is the field along c at which the band's own path would run downhill throughout. Nothing is relaxed in a field, so it only estimates the intrinsic coercive field. Real films switch by nuclei and moving walls, at lower fields. The free path holds no atoms, and its barrier depends on the cell's size. It was searched with PET-MAD, on which its way between the saddles rests. The other methods have only the saddle that is highest in the main one.", "known_errors": ["The checks against measurements give mean differences, for r²SCAN+rVV10 unless another method is named. Our marks were set beforehand. A value's is in brackets, and changes between compositions or stresses have to be within 50% of their size, with 80% going the right way.", "The polarisation, against the remanent one of AlScN, AlBN, AlYN, AlGdN, GaScN and ZnMgO films: 7% off on 15 values (mark 10%); the changes are 37% off; 6 of 6 go the right way. This met our marks.", "The steepest slope of a uniform reversal's energy against its polarisation, in stress-free cells, against alloy films' coercive fields: 4.0 times as large on 9 values (mark 50%). This missed our marks. In clamped AlScN it's 6 times. Films switch by nuclei and moving walls.", "That slope's relative changes, against those of coercive fields: the changes are 39% off; 12 of 14 go the right way. This met our marks.", "Barriers have no measured values. Other dopants weren't checked, nor the effects of vacancies.", "VASP's r²SCAN+rVV10 differs by 1% on 6 barriers (of 228 meV per formula unit on average).", "In undoped crystals, on 24 barriers (of 409 meV per formula unit on average), the differences from the RPA are 3% for r²SCAN+rVV10, 4% for r²SCAN, 8% for PBEsol, 4% for LDA and 2% for HSE06.", "The free path is searched twice, the second time harder, and the lower sound one is kept. ", "Our DFT code warns that the Berry phases' mesh is coarse, but 2×2×4 k-points changed 7 polarisations by 0.2% at most.", "Another quasi-random arrangement of the dopants changed 12 uniform barriers by 4% on average, and 19 meV per formula unit at most."], "starting_state": {"r²SCAN+rVV10": {"a_A": 3.209, "c_A": 5.16, "c_over_a": 1.608, "mean_u": 0.3806, "least_and_most_buckling_of_a_column_A": [0.43, 0.71], "volume_per_cation_site_A3": 23.0, "by_element": {"Al": {"coordination": 4.0, "bond_A": 1.904, "bader_charge_e": 2.49}, "In": {"coordination": 4.0, "bond_A": 2.122, "bader_charge_e": 1.55}, "N": {"coordination": 3.7, "bond_A": 1.934, "bader_charge_e": -2.26}}}, "gap_eV": {"r²SCAN+rVV10": 2.92, "HSE06": 3.7}}, "uniform_reversal": {"by the layered hexagonal structure": {"motion": "Each buckled layer flattens, and buckles the other way.", "barrier_meV_per_formula_unit": {"r²SCAN+rVV10": 326.2, "r²SCAN": 335.4, "PBEsol": 296.0, "LDA": 301.8, "HSE06": 328.6}, "polarisation_uC_per_cm2": {"r²SCAN+rVV10": 127.5, "r²SCAN": 127.1, "PBEsol": 127.2, "LDA": 129.4}, "steepest_slope_as_a_field_there_and_back_MV_per_cm": {"r²SCAN+rVV10": [36.4, 36.4], "r²SCAN": [37.0, 37.1], "PBEsol": [33.3, 33.4], "LDA": [34.3, 34.4]}, "reversed_state's_energy_meV_per_formula_unit": {"r²SCAN+rVV10": -0.7, "r²SCAN": -0.6, "PBEsol": -0.5, "LDA": -0.6}, "r²SCAN+rVV10": {"anions'_mean_travel_against_the_cations_A": 1.232, "effective_charge_of_an_anion_over_that_travel_e": -2.97, "images": {"charge_switched_uC_per_cm2": [0.0, 7.4, 17.6, 32.2, 53.8, 84.9, 127.4, 170.2, 201.4, 222.8, 237.3, 247.5, 254.9], "energy_meV_per_formula_unit": [0.0, 20.2, 71.8, 145.2, 229.3, 299.9, 326.6, 299.7, 228.5, 144.4, 71.2, 19.5, -0.7], "largest_force_left_eV_per_A": 0.03}}, "top": {"r²SCAN+rVV10": {"a_A": 3.391, "c_A": 4.412, "c_over_a": 1.301, "mean_u": 0.4999, "least_and_most_buckling_of_a_column_A": [0.0, 0.0], "volume_per_cation_site_A3": 21.96, "by_element": {"Al": {"coordination": 4.2, "bond_A": 1.95, "bader_charge_e": 2.51}, "In": {"coordination": 4.7, "bond_A": 2.157, "bader_charge_e": 1.65}, "N": {"coordination": 4.1, "bond_A": 1.986, "bader_charge_e": -2.3}}}, "gap_eV": {"r²SCAN+rVV10": 2.27, "HSE06": 3.02}}}}, "lowest_free_path_found": {"search": "PET-MAD relaxed 10 paths, towards 1 reversed state. The one that was kept, by its r²SCAN+rVV10 top, began as the route by the layered hexagonal structure, taken by single columns. It has 22 high summits in PET-MAD, of which r²SCAN+rVV10 refined 1.", "barrier_meV_per_formula_unit": {"r²SCAN+rVV10": 93.5, "r²SCAN": 89.3, "PBEsol": 90.5, "LDA": 94.9, "HSE06": 89.1}, "r²SCAN+rVV10": {"barrier_eV_per_cell": 4.49, "barrier_over_the_lowest_uniform_one": 0.29, "columns_at_the_top": {"under a fifth of the way": 9, "on their way": 2, "over four fifths of the way": 13}}, "top": {"r²SCAN+rVV10": {"a_A": 3.22, "c_A": 5.224, "c_over_a": 1.622, "mean_u": 0.517, "least_and_most_buckling_of_a_column_A": [-0.74, 0.72], "volume_per_cation_site_A3": 23.46, "by_element": {"Al": {"coordination": 3.9, "bond_A": 1.899, "bader_charge_e": 2.5}, "In": {"coordination": 3.9, "bond_A": 2.122, "bader_charge_e": 1.56}, "N": {"coordination": 3.7, "bond_A": 1.928, "bader_charge_e": -2.26}}}, "gap_eV": {"r²SCAN+rVV10": 2.5, "HSE06": 3.26}}}, "changes": {"from": "AlN with In on 25% of the cation sites, stress-free", "the barrier to uniform reversal by the layered hexagonal structure, in meV per formula unit": {"r²SCAN+rVV10": -5.1, "r²SCAN": -5.1, "PBEsol": -4.3, "LDA": -4.3, "HSE06": -4.8, "methods_agree_on_the_sign": "yes"}, "the barrier on the lowest free path found, in meV per formula unit": {"r²SCAN+rVV10": -3.7, "r²SCAN": -4.3, "PBEsol": -3.2, "LDA": -3.6, "HSE06": -4.6, "methods_agree_on_the_sign": "yes"}, "the polarisation that reverses by the layered hexagonal structure, in μC/cm²": {"r²SCAN+rVV10": -0.2, "r²SCAN": -0.2, "PBEsol": -0.2, "LDA": -0.2, "methods_agree_on_the_sign": "too close to tell"}}, "r²SCAN+rVV10_structure_at_the_top_by_the_layered_hexagonal_structure": {"cell_A": [[10.172, 0.0, 0.0], [0.0, 11.746, 0.0], [0.0, 0.0, 8.823]], "fractional_positions": {"Al": "0.9982 0.0032 0.9638; 0.1571 0.2485 0.9720; 0.0045 0.1677 0.2265; 0.1588 0.4151 0.2327; 0.9987 0.0023 0.4763; 0.1611 0.2531 0.4682; 0.0046 0.1672 0.7142; 0.1603 0.4140 0.7065; 0.1573 0.7542 0.9705; 0.0027 0.6650 0.2301; 0.1621 0.9153 0.2237; 0.9979 0.5009 0.4695; 0.1585 0.7498 0.4703; 0.0042 0.6679 0.7101; 0.1553 0.9147 0.7172; 0.3266 0.1710 0.2271; 0.4985 0.2527 0.4681; 0.3220 0.1758 0.7132; 0.4980 0.4192 0.7089; 0.3208 0.6692 0.2287; 0.5040 0.9208 0.2223; 0.3239 0.4994 0.4725; 0.3186 0.6641 0.7121; 0.6782 0.0011 0.9757; 0.8424 0.2467 0.9785; 0.6716 0.1670 0.2269; 0.8380 0.4125 0.2323; 0.6753 0.0036 0.4663; 0.8405 0.2486 0.4629; 0.8391 0.4120 0.7072; 0.6775 0.4946 0.9709; 0.8421 0.7523 0.9704; 0.6792 0.6599 0.2235; 0.6746 0.4932 0.4675; 0.8416 0.7499 0.4701; 0.8412 0.9171 0.7180", "In": "0.9916 0.5022 0.9701; 0.3254 0.0010 0.9725; 0.5043 0.2494 0.9705; 0.4973 0.4209 0.2233; 0.3270 0.0036 0.4690; 0.3245 0.5001 0.9668; 0.5037 0.7434 0.9749; 0.5026 0.7424 0.4675; 0.4987 0.9189 0.7207; 0.6731 0.1731 0.7172; 0.8407 0.9168 0.2215; 0.6776 0.6587 0.7191", "N": "0.0164 0.0098 0.2207; 0.1623 0.2534 0.2278; 0.0019 0.1645 0.4690; 0.1598 0.4153 0.4730; 0.9992 0.0050 0.7193; 0.1613 0.2519 0.7122; 0.0009 0.1646 0.9714; 0.1576 0.4025 0.9665; 0.9992 0.5001 0.2348; 0.1607 0.7540 0.2268; 0.0006 0.6651 0.4695; 0.1479 0.9092 0.4761; 0.9973 0.5029 0.7047; 0.1631 0.7508 0.7141; 0.0008 0.6781 0.9708; 0.1467 0.9104 0.9646; 0.3279 0.9987 0.2218; 0.5000 0.2378 0.2331; 0.3283 0.1848 0.4643; 0.4994 0.4214 0.4784; 0.3128 0.0110 0.7194; 0.4841 0.2552 0.7053; 0.3174 0.1786 0.9758; 0.5131 0.4293 0.9533; 0.3126 0.5061 0.2353; 0.5013 0.7434 0.2214; 0.3135 0.6619 0.4668; 0.5153 0.9239 0.4560; 0.3254 0.4997 0.7042; 0.4844 0.7365 0.7207; 0.3123 0.6760 0.9744; 0.5170 0.9254 0.9868; 0.6624 0.0072 0.2248; 0.8401 0.2483 0.2269; 0.6717 0.1703 0.4605; 0.8379 0.4113 0.4653; 0.6824 0.9953 0.7173; 0.8546 0.2559 0.7150; 0.6870 0.1607 0.9840; 0.8226 0.4029 0.9742; 0.6828 0.4996 0.2277; 0.8397 0.7387 0.2242; 0.6887 0.6560 0.4612; 0.8374 0.9171 0.4790; 0.6729 0.4795 0.7100; 0.8516 0.7569 0.7161; 0.6917 0.6556 0.9808; 0.8372 0.9161 0.9608"}}, "run_times": ["one route's r²SCAN+rVV10 relaxations and elastic bands in our DFT code, with starts and steps from PET-MAD (96 atoms): 497 s on 8 vCPUs (AMD EPYC).", "a search for paths with PET-MAD, and its r²SCAN+rVV10 saddles in our DFT code, 2 runs (96 atoms): 2,218 to 4,779 s each on 16 vCPUs (AMD EPYC, Intel Xeon).", "r²SCAN+rVV10 single points in our DFT code, with a search for lower electronic states and Bader charges (96 atoms): 1,519 s on 8 vCPUs (Intel Xeon).", "the phases, bands and saddle relaxed again in r²SCAN, in our DFT code, with steps from PET-MAD (96 atoms): 1,275 s on 8 vCPUs (Intel Xeon).", "r²SCAN single points in our DFT code, with a search for lower electronic states (96 atoms): 522 s on 8 vCPUs (Intel Xeon).", "the phases, bands and saddle relaxed again in PBEsol, in our DFT code, with steps from PET-MAD (96 atoms): 1,206 s on 8 vCPUs (Intel Xeon).", "PBEsol single points in our DFT code, with a search for lower electronic states (96 atoms): 110 s on 8 vCPUs (Intel Xeon).", "the phases, bands and saddle relaxed again in LDA, in our DFT code, with steps from PET-MAD (96 atoms): 1,442 s on 8 vCPUs (Intel Xeon).", "LDA single points in our DFT code, with a search for lower electronic states (96 atoms): 58 s on 8 vCPUs (AMD EPYC).", "HSE06 single points in our DFT code, with a search for lower electronic states (96 atoms): 32 s on one H100.", "r²SCAN+rVV10 single points in our DFT code, with a search for lower electronic states and Berry phases (96 atoms): 114 s on 8 vCPUs (AMD EPYC).", "r²SCAN single points in our DFT code, with a search for lower electronic states and Berry phases (96 atoms): 513 s on 8 vCPUs (Intel Xeon).", "PBEsol single points in our DFT code, with a search for lower electronic states and Berry phases (96 atoms): 308 s on 8 vCPUs (Intel Xeon).", "LDA single points in our DFT code, with a search for lower electronic states and Berry phases (96 atoms): 179 s on 8 vCPUs (Intel Xeon)."]}